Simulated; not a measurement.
{"formula": "LaCo6Ga6", "space_group": "Immm", "property": "magnetic ground state among collinear orders", "method": {"name": "r²SCAN", "program": "dft", "known_error": "On metals of V to Ni other than oxides and halides in our tests, it told rightly whether a magnet has a net moment or is an antiferromagnet in 82 of 96, made strong magnets' net moments 14% too large on average, and gave moments to 13 of 22 that have no magnetic order. Its competing phases and elements may have used any of our builds. Put on one zero, their energies agreed within 0.13 meV per atom in nine of ten, but about one magnetic run in fifty ended in another state."}, "notes": ["The moments are spins alone, and a site's is that within a sphere whose radius is about 0.4 of its atom's shortest bond.", "A label such as Co1 counts that element's sites, in the structure's order.", "Moments that are too large can reverse the polarisation's sign, as they do in iron.", "r²SCAN puts the magnetic metals Cr, Fe and Co too low in energy beside many of their compounds, so one that has been made can seem unstable, most of all where that element is among its competing phases.", "In our tests r²SCAN made most magnetic metals' net moments too large, a few by over half. A weak moment can be several times too large, and even a large one may not be real."], "caution": "Some of these results are doubtful; see the notes after them.", "structure": {"cell": {"a": 4.977, "b": 8.683, "c": 8.653}, "sites": [["La", "2a", 0, 0, 0], ["Co", "4j", 0.5, 0, 0.2421], ["Co", "8k", 0.25, 0.25, 0.25], ["Ga", "4g", 0, 0.3513, 0], ["Ga", "4h", 0, 0.2923, 0.5], ["Ga", "4i", 0, 0, 0.3468]], "relaxed_in": "r²SCAN", "starting_structure": "a guess, made by putting other elements into another crystal's structure, and relaxing or resizing it with learned potentials"}, "values": {"magnetic_order": "ferromagnetic", "kind_of_order_is_decided_in_this_method": true, "net_moment_μB_per_formula_unit": 10.24, "magnetisation_T": 0.64, "site_moments_μB": {"Co1": 1.84, "Co2": 1.79, "Ga3": -0.04}, "spin_polarisation_at_fermi_level_percent": -36, "list_of_orders": [{"order": "parallel spins", "energy_meV_per_magnetic_atom": 0}, {"order": "spins opposed in none of the Co2–Co2 pairs at 2.48 Å, none of the Co1–Co2 pairs at 2.50 Å and all of the Co1–Co1 pairs at 4.19 Å", "energy_meV_per_magnetic_atom": 13.2}, {"order": "spins opposed in none of the Co2–Co2 pairs at 2.48 Å, half of the Co1–Co2 pairs at 2.50 Å and all of the Co1–Co1 pairs at 4.19 Å", "energy_meV_per_magnetic_atom": 95}, {"order": "spins opposed in all of the Co2–Co2 pairs at 2.48 Å, half of the Co1–Co2 pairs at 2.50 Å and all of the Co1–Co1 pairs at 4.19 Å", "energy_meV_per_magnetic_atom": 131}]}, "ground_state": {"method": "r²SCAN", "program": "dft", "energy_above_hull_meV_per_atom": 34}, "notes_on_the_results": {"notes": ["By their coarse meshes of k-points, the list's energies can be several meV off.", "The polarisation is averaged over about 0.1 eV, and is negative since it favours the minority spin.", "This is the lowest state found from 13 collinear starts. The list's distances and energies, per Co, are from rougher runs with fewer k-points, on the structure relaxed from parallel spins. With the two compared states relaxed and with the full k-points, the best other state lies 10.0 meV per Co higher. The list leaves out further states, from +106 up."]}}